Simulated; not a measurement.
{"formula": "AgBiSCl2", "space_group": "Cmcm", "property": "band gap under pressure", "method": {"name": "r²SCAN, from cells of slightly less and more volume with the shape and atoms relaxed, at 0 K", "program": "dft", "known_error": "In our tests of r²SCAN on nine mostly stiff crystals without moments, the gap's dE/d ln V was on average 1.0 eV from the measured one and its dE/dP 7 meV per GPa, though a soft crystal's error per GPa can be many times that."}, "notes": ["The slopes leave out spin–orbit coupling, which can change them.", "The remaining notes are on the crystal's structure and ground state.", "r²SCAN puts Cu's and Ag's filled d levels too high, so such a compound's gap is typically 1 to 2 eV too narrow, and can close.", "With spin–orbit coupling a gap in r²SCAN is usually too narrow, so it needn't be nearer the real one than the gap without."], "structure": {"cell": {"a": 4.022, "b": 13.846, "c": 8.741}, "sites": [["Ag", "4a", 0, 0, 0], ["Bi", "4c", 0, 0.2911, 0.25], ["S", "4c", 0, 0.9186, 0.25], ["Cl", "8f", 0, 0.3427, 0.5614]], "relaxed_in": "r²SCAN", "starting_structure": "a measured one from the Crystallography Open Database"}, "values": {"gap_slope_with_pressure_meV_per_GPa": 27.7, "gap_slope_with_log_volume_eV": -1.08, "least_direct_gap_slope_with_log_volume_eV": -1.08, "hydrostatic_bulk_modulus_GPa": 39.1}, "ground_state": {"method": "r²SCAN", "program": "dft", "energy_above_hull_meV_per_atom": 0, "band_gap_eV": 1.32, "band_gap_with_spin_orbit_eV": 0.93, "magnetic_order": "none"}, "notes_on_the_results": {"notes": ["With 2% less and more volume (steps of 0.02 in ln V), and the shape and atoms relaxed, the pressure changes by +0.83 and −0.73 GPa, which is a bulk modulus of 39.1 GPa. Each 1% of volume changes a by 0.34%, b by 0.62% and c by 0.04%.", "The r²SCAN gap changes by +21 meV when squeezed and by −22 meV when stretched, so dE/d ln V is −1.08 eV and dE/dP is 27.7 meV per GPa.", "The gap stays direct, so the least direct gap has nearly the same slope."]}, "run_times": {"this_property": ["r²SCAN relaxation in a fixed cell, 6 runs (10 atoms, 162 k-points): from 9 s (1 step) to 18 s (4 steps) on 16 vCPUs (AMD EPYC), summing to 74 s.", "r²SCAN single point with band energies, 3 runs (10 atoms, 40 k-points): from 12 s to 15 s (both of those: bands at 30 k-points) on 4 vCPUs (AMD EPYC), summing to 41 s.", "Together these used 22 vCPU-minutes."]}}